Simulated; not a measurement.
{"series": "on AlN(10-10), with one NH₂ on each top Al and one H on each top N: AlMe₂(OiPr) monomer loses one Me after another, the first as it arrives from the gas", "what_changes": "the number of ligands already lost", "about": "These values are gathered from the members' own records, and the series may have further members that aren't given here. A pair of members is compared in the methods that have both. The methods disagree on it if two put it in opposite orders, each by more than any stated margin, and it's otherwise too close to tell if one is within that margin. Signs are counted likewise. A percentage is null where the mean size is within the margin. Agreement between methods doesn't show that they're right.", "quantities": [{"quantity": "the barrier from the lowest earlier minimum on the surface to the saddle, in eV", "methods_and_checks": ["Plane-wave PAW DFT on slabs in the DFT code, with no zero-point terms. A learned potential proposed the structures, r²SCAN+rVV10 converged them, and any other method is a single point on those. This sort of step missed our check against measurements. Against 4 measured apparent activation energies, of silanes with silica's OH and of water with Al–CH₃, with zero-point terms added, r²SCAN+rVV10 was off by 0.27 eV on average (31% of their mean size), and too low in 2. On the same structures the error was 0.26 eV (30%) in HSE06-D3(BJ), 0.28 eV (33%) in rev-vdW-DF2, 0.48 eV (56%) in RPBE. Of 5 differences over 0.3 eV between those cases, r²SCAN+rVV10 had the right sign in 3, and was off by 0.45 eV (55%) on average. One reference was measured in supercritical CO₂, and one is our slope through two measured rates. No barrier of a metal precursor, or on a nitride, was checked. As a rough test of energies, one molecule's ligand exchanges in r²SCAN+rVV10 released this share of a whole cycle's measured heat, which includes the film's condensation: 72% for Al₂O₃. RPBE has no dispersion term, so can put a state that dispersion binds, as it does a large adsorbed molecule, far too high. The methods' agreement is therefore also counted without it."], "members": [{"member": "0", "note": "Its own record lists a doubt.", "r²SCAN+rVV10": 1.16, "HSE06-D3(BJ)": 1.21, "rev-vdW-DF2": 1.1, "RPBE": 0.95, "ωB97M-V": 1.37}, {"member": "1", "note": "Its own record lists a doubt. Its step draws two distant sites together, and its energies may be far lower at a closer pair.", "r²SCAN+rVV10": 1.59, "HSE06-D3(BJ)": 1.65, "rev-vdW-DF2": 1.53, "RPBE": 1.46, "ωB97M-V": 1.82}], "agreement": {"margin": 0.03, "all methods but RPBE": {"on_each_member's_sign": {"agree": 2, "disagree": 0}, "on_each_pair's_order": {"agree": 1, "disagree": 0}}, "all methods": {"on_each_member's_sign": {"agree": 2, "disagree": 0}, "on_each_pair's_order": {"agree": 1, "disagree": 0}}, "HSE06-D3(BJ) against r²SCAN+rVV10": {"on_each_member's_sign": {"agree": 2, "disagree": 0}, "on_each_pair's_order": {"agree": 1, "disagree": 0}, "mean_difference": 0.055, "mean_absolute_difference_as_percent_of_the_mean_size": 4.0, "mean_absolute_difference_in_changes_between_members_as_percent_of_their_mean_size": 2.3}, "rev-vdW-DF2 against r²SCAN+rVV10": {"on_each_member's_sign": {"agree": 2, "disagree": 0}, "on_each_pair's_order": {"agree": 1, "disagree": 0}, "mean_difference": -0.06, "mean_absolute_difference_as_percent_of_the_mean_size": 4.4, "mean_absolute_difference_in_changes_between_members_as_percent_of_their_mean_size": 0.0}, "ωB97M-V against r²SCAN+rVV10": {"on_each_member's_sign": {"agree": 2, "disagree": 0}, "on_each_pair's_order": {"agree": 1, "disagree": 0}, "mean_difference": 0.22, "mean_absolute_difference_as_percent_of_the_mean_size": 16.0, "mean_absolute_difference_in_changes_between_members_as_percent_of_their_mean_size": 4.7}, "RPBE against r²SCAN+rVV10": {"on_each_member's_sign": {"agree": 2, "disagree": 0}, "on_each_pair's_order": {"agree": 1, "disagree": 0}, "mean_difference": -0.17, "mean_absolute_difference_as_percent_of_the_mean_size": 12.4, "mean_absolute_difference_in_changes_between_members_as_percent_of_their_mean_size": 18.6}}}, {"quantity": "the largest rise on the whole way from the reactants to the products, any desorption included, in eV", "methods_and_checks": ["Plane-wave PAW DFT on slabs in the DFT code, with no zero-point terms. A learned potential proposed the structures, r²SCAN+rVV10 converged them, and any other method is a single point on those. This sort of step missed our check against measurements. Against 4 measured apparent activation energies, of silanes with silica's OH and of water with Al–CH₃, with zero-point terms added, r²SCAN+rVV10 was off by 0.27 eV on average (31% of their mean size), and too low in 2. On the same structures the error was 0.26 eV (30%) in HSE06-D3(BJ), 0.28 eV (33%) in rev-vdW-DF2, 0.48 eV (56%) in RPBE. Of 5 differences over 0.3 eV between those cases, r²SCAN+rVV10 had the right sign in 3, and was off by 0.45 eV (55%) on average. One reference was measured in supercritical CO₂, and one is our slope through two measured rates. No barrier of a metal precursor, or on a nitride, was checked. As a rough test of energies, one molecule's ligand exchanges in r²SCAN+rVV10 released this share of a whole cycle's measured heat, which includes the film's condensation: 72% for Al₂O₃. RPBE has no dispersion term, so can put a state that dispersion binds, as it does a large adsorbed molecule, far too high. The methods' agreement is therefore also counted without it."], "members": [{"member": "0", "note": "Its own record lists a doubt.", "r²SCAN+rVV10": 1.16, "HSE06-D3(BJ)": 1.21, "rev-vdW-DF2": 1.1, "RPBE": 0.95, "ωB97M-V": 1.37}, {"member": "1", "note": "Its own record lists a doubt. Its step draws two distant sites together, and its energies may be far lower at a closer pair.", "r²SCAN+rVV10": 1.59, "HSE06-D3(BJ)": 1.65, "rev-vdW-DF2": 1.53, "RPBE": 1.46, "ωB97M-V": 1.82}], "agreement": {"margin": 0.03, "all methods but RPBE": {"on_each_member's_sign": {"agree": 2, "disagree": 0}, "on_each_pair's_order": {"agree": 1, "disagree": 0}}, "all methods": {"on_each_member's_sign": {"agree": 2, "disagree": 0}, "on_each_pair's_order": {"agree": 1, "disagree": 0}}, "HSE06-D3(BJ) against r²SCAN+rVV10": {"on_each_member's_sign": {"agree": 2, "disagree": 0}, "on_each_pair's_order": {"agree": 1, "disagree": 0}, "mean_difference": 0.055, "mean_absolute_difference_as_percent_of_the_mean_size": 4.0, "mean_absolute_difference_in_changes_between_members_as_percent_of_their_mean_size": 2.3}, "rev-vdW-DF2 against r²SCAN+rVV10": {"on_each_member's_sign": {"agree": 2, "disagree": 0}, "on_each_pair's_order": {"agree": 1, "disagree": 0}, "mean_difference": -0.06, "mean_absolute_difference_as_percent_of_the_mean_size": 4.4, "mean_absolute_difference_in_changes_between_members_as_percent_of_their_mean_size": 0.0}, "ωB97M-V against r²SCAN+rVV10": {"on_each_member's_sign": {"agree": 2, "disagree": 0}, "on_each_pair's_order": {"agree": 1, "disagree": 0}, "mean_difference": 0.22, "mean_absolute_difference_as_percent_of_the_mean_size": 16.0, "mean_absolute_difference_in_changes_between_members_as_percent_of_their_mean_size": 4.7}, "RPBE against r²SCAN+rVV10": {"on_each_member's_sign": {"agree": 2, "disagree": 0}, "on_each_pair's_order": {"agree": 1, "disagree": 0}, "mean_difference": -0.17, "mean_absolute_difference_as_percent_of_the_mean_size": 12.4, "mean_absolute_difference_in_changes_between_members_as_percent_of_their_mean_size": 18.6}}}, {"quantity": "the reaction energy, in eV", "methods_and_checks": ["Plane-wave PAW DFT on slabs in the DFT code, with no zero-point terms. A learned potential proposed the structures, r²SCAN+rVV10 converged them, and any other method is a single point on those. This sort of step missed our check against measurements. Against 4 measured apparent activation energies, of silanes with silica's OH and of water with Al–CH₃, with zero-point terms added, r²SCAN+rVV10 was off by 0.27 eV on average (31% of their mean size), and too low in 2. On the same structures the error was 0.26 eV (30%) in HSE06-D3(BJ), 0.28 eV (33%) in rev-vdW-DF2, 0.48 eV (56%) in RPBE. Of 5 differences over 0.3 eV between those cases, r²SCAN+rVV10 had the right sign in 3, and was off by 0.45 eV (55%) on average. One reference was measured in supercritical CO₂, and one is our slope through two measured rates. No barrier of a metal precursor, or on a nitride, was checked. As a rough test of energies, one molecule's ligand exchanges in r²SCAN+rVV10 released this share of a whole cycle's measured heat, which includes the film's condensation: 72% for Al₂O₃. RPBE has no dispersion term, so can put a state that dispersion binds, as it does a large adsorbed molecule, far too high. The methods' agreement is therefore also counted without it."], "members": [{"member": "0", "note": "Its own record lists a doubt.", "r²SCAN+rVV10": -2.97, "HSE06-D3(BJ)": -3.07, "rev-vdW-DF2": -2.66, "RPBE": -1.36, "ωB97M-V": -2.99}, {"member": "1", "note": "Its own record lists a doubt. Its step draws two distant sites together, and its energies may be far lower at a closer pair.", "r²SCAN+rVV10": 0.55, "HSE06-D3(BJ)": 0.6, "rev-vdW-DF2": 0.43, "RPBE": -0.18, "ωB97M-V": 0.62}], "agreement": {"margin": 0.03, "all methods but RPBE": {"on_each_member's_sign": {"agree": 2, "disagree": 0}, "on_each_pair's_order": {"agree": 1, "disagree": 0}}, "all methods": {"on_each_member's_sign": {"agree": 1, "disagree": 1}, "on_each_pair's_order": {"agree": 1, "disagree": 0}}, "HSE06-D3(BJ) against r²SCAN+rVV10": {"on_each_member's_sign": {"agree": 2, "disagree": 0}, "on_each_pair's_order": {"agree": 1, "disagree": 0}, "mean_difference": -0.025, "mean_absolute_difference_as_percent_of_the_mean_size": 4.3, "mean_absolute_difference_in_changes_between_members_as_percent_of_their_mean_size": 4.3}, "rev-vdW-DF2 against r²SCAN+rVV10": {"on_each_member's_sign": {"agree": 2, "disagree": 0}, "on_each_pair's_order": {"agree": 1, "disagree": 0}, "mean_difference": 0.095, "mean_absolute_difference_as_percent_of_the_mean_size": 12.2, "mean_absolute_difference_in_changes_between_members_as_percent_of_their_mean_size": 12.2}, "ωB97M-V against r²SCAN+rVV10": {"on_each_member's_sign": {"agree": 2, "disagree": 0}, "on_each_pair's_order": {"agree": 1, "disagree": 0}, "mean_difference": 0.025, "mean_absolute_difference_as_percent_of_the_mean_size": 2.6, "mean_absolute_difference_in_changes_between_members_as_percent_of_their_mean_size": 2.6}, "RPBE against r²SCAN+rVV10": {"on_each_member's_sign": {"agree": 1, "disagree": 1}, "on_each_pair's_order": {"agree": 1, "disagree": 0}, "mean_difference": 0.44, "mean_absolute_difference_as_percent_of_the_mean_size": 66.5, "mean_absolute_difference_in_changes_between_members_as_percent_of_their_mean_size": 66.5}}}]}